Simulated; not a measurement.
{"material": "amorphous Nd₀.₆B₀.₄O₁.₀₉N₀.₂₇ on GaN", "family": "amorphous insulators on GaN and silicon carbide", "design": {"channel": "GaN", "host": "Nd", "guest": "B", "share": 0.4, "nitrogen": 0.2}, "what": "one periodic stack of amorphous Nd₀.₆B₀.₄O₁.₀₉N₀.₂₇ and GaN(0001), with two interfaces", "formula": "Ga120Nd29B19H18N134O60", "method": "Quenched from the melt with the learned potential PET-MAD, and partly relaxed in r²SCAN (our DFT code) with the channel's inner planes held. The barriers use this stack's line-up, HSE06 edges for the channel, and dielectric-dependent PBE0 edges for the vibrating glass. The channel is two mirrored halves, whose backs are capped with hydrogen and face each other across a gap.", "check_against_measurements": {"summary": "Barriers for holes were compared with 18 photoemission values from three groups, mostly of simple oxides on GaN. A change of insulator within one group's values was 0.63 eV off, against 1.03 eV for predicting no change, but among the metal oxides alone it was hardly better than predicting no change. Barriers for electrons failed the same check (1.6 eV off, no better than no change), and oxynitrides, the interface's own dipole and the other properties are unchecked.", "properties": {"barrier for holes": {"bar": "missed, with an error in a change of 0.63 eV, where 0.5 was allowed and predicting no change gives 1.03", "least_change_taken_as_resolved": "0.65 eV"}}, "failed": {"barrier for electrons": "an error in a change of 1.63 eV, against a bar of 0.50 and 1.60 for predicting no change"}}, "known_limit": "Against 12 measured cases on GaN and SiC, ten of this method's conduction edges were within about 0.8 eV, as often high as low. MgO's was about 3 eV too low, and that of an oxide of Al and Ti 1.5 eV too high. So a change in the barrier for electrons between insulators was no better than predicting none. Where our DFT code holds a lanthanide's 4f shell in the core, it uses pslibrary's PAW files with an added f projector. That projector was set by agreement with VASP, so a repeat in VASP isn't wholly independent.", "caveats": ["The learned potential treated Nd as La. DFT has Nd with its 4f shell in the core, so the edges leave out any 4f levels.", "By our own rule, a cell is partly crystallised if its cations' strongest Bragg peak is over half a perfect crystal's. Glassy ones have 0.15 to 0.4 of it, and some lie between.", "The hybrid's gaps of these glasses can miss those of real films by about 2 eV either way. Silica's is 9.9 eV against a measured 8.9 (Afanas'ev and Stesmans, 2000), and MgO's barriers on GaN are 2.3 eV for holes and 0.1 for electrons, against a measured 1.2 and 2.8 (Supardan and colleagues, 2019)."], "quench_ps": 13.8, "partly_crystallised": false, "strongest_bragg_peak_of_the_cations": 0.211, "barriers_ev": {"electrons": 2.644, "holes": -0.607}, "r2scan_gap_at_one_k_point_ev": 1.192, "largest_force_left_ev_angstrom": 0.931, "structure_from_learned_potential": {"lattice_angstrom": [[9.567, 5.524, 0.0], [-9.567, 5.524, 0.0], [0.0, 0.0, 48.633]], "sites_fractional": [["Ga", 0.0011, 0.4942, 0.5762], ["Ga", 0.1789, 0.8321, 0.5761], ["Ga", 0.0013, 0.9929, 0.5769], ["Ga", 0.1631, 0.3261, 0.5758], ["Ga", 0.3485, 0.6549, 0.5779], ["Ga", 0.3351, 0.169, 0.5786], ["Ga", 0.498, 0.5162, 0.5779], ["Ga", 0.6722, 0.8362, 0.5755], ["Ga", 0.5017, 0.9966, 0.5761], ["Ga", 0.6673, 0.3354, 0.5702], ["Ga", 0.8436, 0.672, 0.5771], ["Ga", 0.8437, 0.1725, 0.5761], ["N", 0.1752, 0.6608, 0.566], ["N", 0.3392, 0.0052, 0.5639], ["N", 0.1669, 0.1602, 0.5642], ["N", 0.326, 0.4863, 0.5611], ["N", 0.5018, 0.8318, 0.5632], ["N", 0.5014, 0.342, 0.5661], ["N", 0.6753, 0.6692, 0.564], ["N", 0.8385, 0.0027, 0.5637], ["N", 0.6696, 0.1671, 0.5646], ["N", 0.8364, 0.5018, 0.5636], ["N", 0.0115, 0.8321, 0.5631], ["N", 0.0039, 0.335, 0.5616], ["Ga", 0.1684, 0.6655, 0.5242], ["Ga", 0.3336, 0.001, 0.5235], ["Ga", 0.1665, 0.1658, 0.5238], ["Ga", 0.3318, 0.4983, 0.5224], ["Ga", 0.4995, 0.8324, 0.5232], ["Ga", 0.4977, 0.3346, 0.5235], ["Ga", 0.6677, 0.6666, 0.5236], ["Ga", 0.8344, 0.0003, 0.5234], ["Ga", 0.6672, 0.165, 0.5228], ["Ga", 0.8355, 0.5023, 0.5227], ["Ga", 0.0017, 0.8337, 0.5232], ["Ga", 0.0013, 0.3338, 0.5224], ["N", 0.0, 0.5, 0.5104], ["N", 0.1667, 0.8333, 0.5104], ["N", 0.0, 0.0, 0.5104], ["N", 0.1667, 0.3333, 0.5104], ["N", 0.3333, 0.6667, 0.5104], ["N", 0.3333, 0.1667, 0.5104], ["N", 0.5, 0.5, 0.5104], ["N", 0.6667, 0.8333, 0.5104], ["N", 0.5, 0.0, 0.5104], ["N", 0.6667, 0.3333, 0.5104], ["N", 0.8333, 0.6667, 0.5104], ["N", 0.8333, 0.1667, 0.5104], ["Ga", 0.0, 0.5, 0.4701], ["Ga", 0.1667, 0.8333, 0.4701], ["Ga", 0.0, 0.0, 0.4701], ["Ga", 0.1667, 0.3333, 0.4701], ["Ga", 0.3333, 0.6667, 0.4701], ["Ga", 0.3333, 0.1667, 0.4701], ["Ga", 0.5, 0.5, 0.4701], ["Ga", 0.6667, 0.8333, 0.4701], ["Ga", 0.5, 0.0, 0.4701], ["Ga", 0.6667, 0.3333, 0.4701], ["Ga", 0.8333, 0.6667, 0.4701], ["Ga", 0.8333, 0.1667, 0.4701], ["N", 0.1667, 0.6667, 0.457], ["N", 0.3333, 1.0, 0.457], ["N", 0.1667, 0.1667, 0.457], ["N", 0.3333, 0.5, 0.457], ["N", 0.5, 0.8333, 0.457], ["N", 0.5, 0.3333, 0.457], ["N", 0.6667, 0.6667, 0.457], ["N", 0.8333, 1.0, 0.457], ["N", 0.6667, 0.1667, 0.457], ["N", 0.8333, 0.5, 0.457], ["N", 0.0, 0.8333, 0.457], ["N", 1.0, 0.3333, 0.457], ["Ga", 0.1667, 0.6667, 0.4167], ["Ga", 0.3333, 1.0, 0.4167], ["Ga", 0.1667, 0.1667, 0.4167], ["Ga", 0.3333, 0.5, 0.4167], ["Ga", 0.5, 0.8333, 0.4167], ["Ga", 0.5, 0.3333, 0.4167], ["Ga", 0.6667, 0.6667, 0.4167], ["Ga", 0.8333, 1.0, 0.4167], ["Ga", 0.6667, 0.1667, 0.4167], ["Ga", 0.8333, 0.5, 0.4167], ["Ga", 0.0, 0.8333, 0.4167], ["Ga", 1.0, 0.3333, 0.4167], ["N", 0.0, 0.5, 0.4036], ["N", 0.1667, 0.8333, 0.4036], ["N", 0.0, 0.0, 0.4036], ["N", 0.1667, 0.3333, 0.4036], ["N", 0.3333, 0.6667, 0.4036], ["N", 0.3333, 0.1667, 0.4036], ["N", 0.5, 0.5, 0.4036], ["N", 0.6667, 0.8333, 0.4036], ["N", 0.5, 0.0, 0.4036], ["N", 0.6667, 0.3333, 0.4036], ["N", 0.8333, 0.6667, 0.4036], ["N", 0.8333, 0.1667, 0.4036], ["Ga", 0.0, 0.5, 0.3633], ["Ga", 0.1667, 0.8333, 0.3633], ["Ga", 0.0, 0.0, 0.3633], ["Ga", 0.1667, 0.3333, 0.3633], ["Ga", 0.3333, 0.6667, 0.3633], ["Ga", 0.3333, 0.1667, 0.3633], ["Ga", 0.5, 0.5, 0.3633], ["Ga", 0.6667, 0.8333, 0.3633], ["Ga", 0.5, 0.0, 0.3633], ["Ga", 0.6667, 0.3333, 0.3633], ["Ga", 0.8333, 0.6667, 0.3633], ["Ga", 0.8333, 0.1667, 0.3633], ["N", 0.1667, 0.6667, 0.3501], ["N", 0.3333, 1.0, 0.3501], ["N", 0.1667, 0.1667, 0.3501], ["N", 0.3333, 0.5, 0.3501], ["N", 0.5, 0.8333, 0.3501], ["N", 0.5, 0.3333, 0.3501], ["N", 0.6667, 0.6667, 0.3501], ["N", 0.8333, 1.0, 0.3501], ["N", 0.6667, 0.1667, 0.3501], ["N", 0.8333, 0.5, 0.3501], ["N", 0.0, 0.8333, 0.3501], ["N", 1.0, 0.3333, 0.3501], ["H", 0.3333, 1.0, 0.3292], ["H", 0.1667, 0.1667, 0.3292], ["H", 0.3333, 0.5, 0.3292], ["H", 0.5, 0.8333, 0.3292], ["H", 0.6667, 0.6667, 0.3292], ["H", 0.6667, 0.1667, 0.3292], ["H", 0.8333, 0.5, 0.3292], ["H", 0.0, 0.8333, 0.3292], ["H", 1.0, 0.3333, 0.3292], ["Ga", 0.9981, 0.5005, 0.004], ["Ga", 0.1679, 0.8308, 0.9965], ["Ga", 0.0033, 0.9972, 0.997], ["Ga", 0.1642, 0.3277, 0.0041], ["Ga", 0.3276, 0.6564, 0.0035], ["Ga", 0.3435, 0.1596, 0.9991], ["Ga", 0.4899, 0.4873, 0.0006], ["Ga", 0.6634, 0.8255, 0.0087], ["Ga", 0.4983, 0.9887, 0.9986], ["Ga", 0.6683, 0.3344, 0.9991], ["Ga", 0.8383, 0.6656, 0.9978], ["Ga", 0.8277, 0.1633, 0.998], ["N", 0.1673, 0.6664, 0.0144], ["N", 0.3337, 0.9897, 0.0127], ["N", 0.1703, 0.1611, 0.0119], ["N", 0.3306, 0.4934, 0.0163], ["N", 0.4962, 0.8245, 0.0145], ["N", 0.5011, 0.3289, 0.0137], ["N", 0.665, 0.6577, 0.0118], ["N", 0.8325, 0.9969, 0.0116], ["N", 0.6626, 0.1618, 0.0118], ["N", 0.8297, 0.4987, 0.0144], ["N", 0.0015, 0.8336, 0.0122], ["N", 0.9943, 0.3271, 0.013], ["Ga", 0.1667, 0.6682, 0.054], ["Ga", 0.3326, 0.9978, 0.0528], ["Ga", 0.1678, 0.1647, 0.053], ["Ga", 0.3337, 0.4995, 0.0552], ["Ga", 0.4977, 0.8333, 0.0549], ["Ga", 0.5001, 0.3319, 0.0534], ["Ga", 0.6671, 0.6626, 0.054], ["Ga", 0.8365, 0.0026, 0.0537], ["Ga", 0.6658, 0.1664, 0.0526], ["Ga", 0.8317, 0.4997, 0.0539], ["Ga", 0.0009, 0.8334, 0.0523], ["Ga", 0.9988, 0.3326, 0.0539], ["N", 0.0, 0.5, 0.0666], ["N", 0.1667, 0.8333, 0.0666], ["N", 0.0, 0.0, 0.0666], ["N", 0.1667, 0.3333, 0.0666], ["N", 0.3333, 0.6667, 0.0666], ["N", 0.3333, 0.1667, 0.0666], ["N", 0.5, 0.5, 0.0666], ["N", 0.6667, 0.8333, 0.0666], ["N", 0.5, 0.0, 0.0666], ["N", 0.6667, 0.3333, 0.0666], ["N", 0.8333, 0.6667, 0.0666], ["N", 0.8333, 0.1667, 0.0666], ["Ga", 0.0, 0.5, 0.1068], ["Ga", 0.1667, 0.8333, 0.1068], ["Ga", 0.0, 0.0, 0.1068], ["Ga", 0.1667, 0.3333, 0.1068], ["Ga", 0.3333, 0.6667, 0.1068], ["Ga", 0.3333, 0.1667, 0.1068], ["Ga", 0.5, 0.5, 0.1068], ["Ga", 0.6667, 0.8333, 0.1068], ["Ga", 0.5, 0.0, 0.1068], ["Ga", 0.6667, 0.3333, 0.1068], ["Ga", 0.8333, 0.6667, 0.1068], ["Ga", 0.8333, 0.1667, 0.1068], ["N", 0.1667, 0.6667, 0.12], ["N", 0.3333, 1.0, 0.12], ["N", 0.1667, 0.1667, 0.12], ["N", 0.3333, 0.5, 0.12], ["N", 0.5, 0.8333, 0.12], ["N", 0.5, 0.3333, 0.12], ["N", 0.6667, 0.6667, 0.12], ["N", 0.8333, 1.0, 0.12], ["N", 0.6667, 0.1667, 0.12], ["N", 0.8333, 0.5, 0.12], ["N", 0.0, 0.8333, 0.12], ["N", 1.0, 0.3333, 0.12], ["Ga", 0.1667, 0.6667, 0.1602], ["Ga", 0.3333, 1.0, 0.1602], ["Ga", 0.1667, 0.1667, 0.1602], ["Ga", 0.3333, 0.5, 0.1602], ["Ga", 0.5, 0.8333, 0.1602], ["Ga", 0.5, 0.3333, 0.1602], ["Ga", 0.6667, 0.6667, 0.1602], ["Ga", 0.8333, 1.0, 0.1602], ["Ga", 0.6667, 0.1667, 0.1602], ["Ga", 0.8333, 0.5, 0.1602], ["Ga", 0.0, 0.8333, 0.1602], ["Ga", 1.0, 0.3333, 0.1602], ["N", 0.0, 0.5, 0.1734], ["N", 0.1667, 0.8333, 0.1734], ["N", 0.0, 0.0, 0.1734], ["N", 0.1667, 0.3333, 0.1734], ["N", 0.3333, 0.6667, 0.1734], ["N", 0.3333, 0.1667, 0.1734], ["N", 0.5, 0.5, 0.1734], ["N", 0.6667, 0.8333, 0.1734], ["N", 0.5, 0.0, 0.1734], ["N", 0.6667, 0.3333, 0.1734], ["N", 0.8333, 0.6667, 0.1734], ["N", 0.8333, 0.1667, 0.1734], ["Ga", 0.0, 0.5, 0.2136], ["Ga", 0.1667, 0.8333, 0.2136], ["Ga", 0.0, 0.0, 0.2136], ["Ga", 0.1667, 0.3333, 0.2136], ["Ga", 0.3333, 0.6667, 0.2136], ["Ga", 0.3333, 0.1667, 0.2136], ["Ga", 0.5, 0.5, 0.2136], ["Ga", 0.6667, 0.8333, 0.2136], ["Ga", 0.5, 0.0, 0.2136], ["Ga", 0.6667, 0.3333, 0.2136], ["Ga", 0.8333, 0.6667, 0.2136], ["Ga", 0.8333, 0.1667, 0.2136], ["N", 0.1667, 0.6667, 0.2268], ["N", 0.3333, 1.0, 0.2268], ["N", 0.1667, 0.1667, 0.2268], ["N", 0.3333, 0.5, 0.2268], ["N", 0.5, 0.8333, 0.2268], ["N", 0.5, 0.3333, 0.2268], ["N", 0.6667, 0.6667, 0.2268], ["N", 0.8333, 1.0, 0.2268], ["N", 0.6667, 0.1667, 0.2268], ["N", 0.8333, 0.5, 0.2268], ["N", 0.0, 0.8333, 0.2268], ["N", 1.0, 0.3333, 0.2268], ["H", 0.3333, 1.0, 0.2477], ["H", 0.1667, 0.1667, 0.2477], ["H", 0.3333, 0.5, 0.2477], ["H", 0.5, 0.8333, 0.2477], ["H", 0.6667, 0.6667, 0.2477], ["H", 0.6667, 0.1667, 0.2477], ["H", 0.8333, 0.5, 0.2477], ["H", 0.0, 0.8333, 0.2477], ["H", 1.0, 0.3333, 0.2477], ["O", 0.8368, 0.8485, 0.9027], ["O", 0.4979, 0.2954, 0.9083], ["O", 0.1528, 0.3438, 0.9045], ["Nd", 0.5746, 0.7806, 0.6995], ["B", 0.5444, 0.3753, 0.8848], ["Nd", 0.6402, 0.5166, 0.9378], ["O", 0.9507, 0.2422, 0.7685], ["N", 0.8524, 0.4753, 0.8406], ["Nd", 0.7259, 0.0304, 0.648], ["O", 0.8084, 0.3173, 0.6497], ["O", 0.6276, 0.4702, 0.7872], ["O", 0.3901, 0.0628, 0.7827], ["B", 0.8476, 0.2732, 0.762], ["B", 0.8451, 0.8449, 0.8154], ["N", 0.9519, 0.986, 0.8113], ["O", 0.1064, 0.6121, 0.7605], ["N", 0.4454, 0.6044, 0.6076], ["Nd", 0.3697, 0.9805, 0.6988], ["Nd", 0.295, 0.375, 0.8656], ["N", 0.8688, 0.6651, 0.9585], ["O", 0.5473, 0.7385, 0.9207], ["Nd", 0.5753, 0.1439, 0.9347], ["O", 0.2106, 0.1586, 0.8458], ["N", 0.9891, 0.3723, 0.7014], ["B", 0.5433, 0.7231, 0.6247], ["O", 0.9989, 0.8353, 0.6533], ["O", 0.1851, 0.3626, 0.9652], ["B", 0.3223, 0.4836, 0.9632], ["B", 0.3552, 0.9481, 0.6246], ["B", 0.8782, 0.3356, 0.626], ["O", 0.2332, 0.836, 0.6141], ["O", 0.9918, 0.1714, 0.6521], ["O", 0.093, 0.8814, 0.763], ["Nd", 0.763, 0.9312, 0.9407], ["N", 0.4397, 0.4655, 0.9623], ["O", 0.8217, 0.16, 0.9597], ["Nd", 0.3267, 0.0469, 0.8699], ["Nd", 0.0272, 0.0222, 0.6833], ["B", 0.3137, 0.1323, 0.6418], ["N", 0.0856, 0.8297, 0.8646], ["O", 0.16, 0.0461, 0.9015], ["O", 0.6678, 0.348, 0.9612], ["Nd", 0.5294, 0.6425, 0.7798], ["Nd", 0.8472, 0.9985, 0.7681], ["B", 0.3369, 0.5838, 0.83], ["N", 0.5968, 0.8926, 0.7742], ["O", 0.2197, 0.3172, 0.7935], ["O", 0.8924, 0.7015, 0.6142], ["O", 0.9901, 0.5293, 0.9664], ["Nd", 0.2741, 0.8227, 0.7836], ["N", 0.8823, 0.2138, 0.6137], ["N", 0.1387, 0.783, 0.9582], ["O", 0.9766, 0.9528, 0.6141], ["Nd", 0.0715, 0.6636, 0.6494], ["Nd", 0.208, 0.5802, 0.7195], ["O", 0.0855, 0.5907, 0.9095], ["O", 0.3981, 0.9623, 0.9059], ["Nd", 0.9846, 0.0103, 0.8621], ["O", 0.8102, 0.269, 0.9036], ["O", 0.298, 0.4737, 0.7561], ["O", 0.1295, 0.4659, 0.6566], ["O", 0.2658, 0.1734, 0.663], ["Nd", 0.003, 0.3716, 0.9373], ["Nd", 0.8719, 0.6053, 0.7624], ["O", 0.5324, 0.4391, 0.6722], ["B", 0.9525, 0.8322, 0.6268], ["Nd", 0.6209, 0.7644, 0.8781], ["Nd", 0.2255, 0.1901, 0.9382], ["B", 0.013, 0.2266, 0.6265], ["O", 0.2179, 0.7361, 0.684], ["O", 0.5046, 0.3162, 0.8593], ["O", 0.3357, 0.6512, 0.8051], ["O", 0.793, 0.9285, 0.6823], ["O", 0.4849, 0.9905, 0.6145], ["O", 0.51, 0.9464, 0.9619], ["Nd", 0.2029, 0.0945, 0.7975], ["Nd", 0.5048, 0.4348, 0.7163], ["O", 0.3471, 0.1929, 0.6163], ["Nd", 0.0982, 0.4486, 0.7937], ["O", 0.3373, 0.0172, 0.6468], ["O", 0.8853, 0.1666, 0.8692], ["O", 0.7048, 0.0215, 0.9016], ["O", 0.8446, 0.3791, 0.7767], ["B", 0.0479, 0.3994, 0.6771], ["O", 0.3198, 0.6077, 0.9657], ["O", 0.6205, 0.6715, 0.7358], ["O", 0.3473, 0.283, 0.7583], ["O", 0.0014, 0.998, 0.7355], ["O", 0.743, 0.4679, 0.7289], ["O", 0.1408, 0.297, 0.6137], ["O", 0.6147, 0.5208, 0.887], ["O", 0.5199, 0.7264, 0.6518], ["B", 0.9511, 0.5879, 0.8288], ["O", 0.3743, 0.543, 0.6972], ["O", 0.2539, 0.9245, 0.8268], ["N", 0.466, 0.59, 0.8394], ["O", 0.7777, 0.7535, 0.7934], ["O", 0.7429, 0.1918, 0.7442], ["B", 0.5149, 0.8753, 0.753], ["O", 0.144, 0.925, 0.7145], ["Nd", 0.0082, 0.442, 0.8716], ["B", 0.7989, 0.1504, 0.8905], ["B", 0.2866, 0.355, 0.7683], ["Nd", 0.7334, 0.2868, 0.6987], ["O", 0.5951, 0.0351, 0.684], ["B", 0.0828, 0.9351, 0.7381], ["Nd", 0.3568, 0.4455, 0.652], ["O", 0.6601, 0.8386, 0.6134], ["O", 0.5054, 0.2043, 0.7184], ["Nd", 0.6609, 0.5276, 0.8323], ["O", 0.7923, 0.7906, 0.842], ["O", 0.3669, 0.1389, 0.9622], ["O", 0.9551, 0.4673, 0.6137], ["B", 1.0, 0.6617, 0.9608], ["B", 0.1262, 0.8169, 0.8378], ["N", 0.4143, 0.8311, 0.7339], ["Nd", 0.3262, 0.7637, 0.9308], ["Nd", 0.0253, 0.8043, 0.912], ["O", 0.0005, 0.0195, 0.9592], ["N", 0.1984, 0.4925, 0.8424], ["Nd", 0.5703, 0.2499, 0.7652], ["N", 0.0551, 0.7021, 0.817]]}, "structure_after_r2scan": {"lattice_angstrom": [[9.567, 5.524, 0.0], [-9.567, 5.524, 0.0], [0.0, 0.0, 48.633]], "sites_fractional": [["Ga", 0.9921, 0.4912, 0.5778], ["Ga", 0.1733, 0.8323, 0.5769], ["Ga", 0.9974, 0.9936, 0.5772], ["Ga", 0.1573, 0.3255, 0.5771], ["Ga", 0.3421, 0.6549, 0.5787], ["Ga", 0.33, 0.1693, 0.5789], ["Ga", 0.4926, 0.5179, 0.5795], ["Ga", 0.6678, 0.8373, 0.5767], ["Ga", 0.4954, 0.9965, 0.577], ["Ga", 0.6637, 0.3362, 0.5714], ["Ga", 0.8392, 0.6725, 0.5775], ["Ga", 0.8375, 0.171, 0.577], ["N", 0.1683, 0.6595, 0.5667], ["N", 0.3339, 0.0045, 0.564], ["N", 0.1624, 0.1614, 0.5643], ["N", 0.3214, 0.4859, 0.5617], ["N", 0.4972, 0.8323, 0.5636], ["N", 0.4975, 0.3423, 0.5664], ["N", 0.6703, 0.67, 0.5646], ["N", 0.8341, 0.0024, 0.5638], ["N", 0.664, 0.1666, 0.5647], ["N", 0.832, 0.5028, 0.5635], ["N", 0.0074, 0.8325, 0.5631], ["N", 0.9988, 0.3348, 0.5622], ["Ga", 0.1676, 0.6651, 0.5249], ["Ga", 0.3331, 0.0009, 0.5239], ["Ga", 0.1658, 0.1661, 0.5242], ["Ga", 0.3312, 0.4979, 0.523], ["Ga", 0.4992, 0.8327, 0.5237], ["Ga", 0.4973, 0.335, 0.5242], ["Ga", 0.6671, 0.6668, 0.5242], ["Ga", 0.8337, 0.0002, 0.5238], ["Ga", 0.6665, 0.165, 0.5234], ["Ga", 0.835, 0.5023, 0.5231], ["Ga", 0.0015, 0.8339, 0.5235], ["Ga", 0.001, 0.3341, 0.5231], ["N", 0.0, 0.5, 0.5104], ["N", 0.1667, 0.8333, 0.5104], ["N", 0.0, 0.0, 0.5104], ["N", 0.1667, 0.3333, 0.5104], ["N", 0.3333, 0.6667, 0.5104], ["N", 0.3333, 0.1667, 0.5104], ["N", 0.5, 0.5, 0.5104], ["N", 0.6667, 0.8333, 0.5104], ["N", 0.5, 0.0, 0.5104], ["N", 0.6667, 0.3333, 0.5104], ["N", 0.8333, 0.6667, 0.5104], ["N", 0.8333, 0.1667, 0.5104], ["Ga", 0.0, 0.5, 0.4701], ["Ga", 0.1667, 0.8333, 0.4701], ["Ga", 0.0, 0.0, 0.4701], ["Ga", 0.1667, 0.3333, 0.4701], ["Ga", 0.3333, 0.6667, 0.4701], ["Ga", 0.3333, 0.1667, 0.4701], ["Ga", 0.5, 0.5, 0.4701], ["Ga", 0.6667, 0.8333, 0.4701], ["Ga", 0.5, 0.0, 0.4701], ["Ga", 0.6667, 0.3333, 0.4701], ["Ga", 0.8333, 0.6667, 0.4701], ["Ga", 0.8333, 0.1667, 0.4701], ["N", 0.1667, 0.6667, 0.457], ["N", 0.3333, 1.0, 0.457], ["N", 0.1667, 0.1667, 0.457], ["N", 0.3333, 0.5, 0.457], ["N", 0.5, 0.8333, 0.457], ["N", 0.5, 0.3333, 0.457], ["N", 0.6667, 0.6667, 0.457], ["N", 0.8333, 1.0, 0.457], ["N", 0.6667, 0.1667, 0.457], ["N", 0.8333, 0.5, 0.457], ["N", 0.0, 0.8333, 0.457], ["N", 1.0, 0.3333, 0.457], ["Ga", 0.1667, 0.6667, 0.4167], ["Ga", 0.3333, 1.0, 0.4167], ["Ga", 0.1667, 0.1667, 0.4167], ["Ga", 0.3333, 0.5, 0.4167], ["Ga", 0.5, 0.8333, 0.4167], ["Ga", 0.5, 0.3333, 0.4167], ["Ga", 0.6667, 0.6667, 0.4167], ["Ga", 0.8333, 1.0, 0.4167], ["Ga", 0.6667, 0.1667, 0.4167], ["Ga", 0.8333, 0.5, 0.4167], ["Ga", 0.0, 0.8333, 0.4167], ["Ga", 1.0, 0.3333, 0.4167], ["N", 0.0, 0.5, 0.4036], ["N", 0.1667, 0.8333, 0.4036], ["N", 0.0, 0.0, 0.4036], ["N", 0.1667, 0.3333, 0.4036], ["N", 0.3333, 0.6667, 0.4036], ["N", 0.3333, 0.1667, 0.4036], ["N", 0.5, 0.5, 0.4036], ["N", 0.6667, 0.8333, 0.4036], ["N", 0.5, 0.0, 0.4036], ["N", 0.6667, 0.3333, 0.4036], ["N", 0.8333, 0.6667, 0.4036], ["N", 0.8333, 0.1667, 0.4036], ["Ga", 0.0, 0.5, 0.3633], ["Ga", 0.1667, 0.8333, 0.3633], ["Ga", 0.0, 0.0, 0.3633], ["Ga", 0.1667, 0.3333, 0.3633], ["Ga", 0.3333, 0.6667, 0.3633], ["Ga", 0.3333, 0.1667, 0.3633], ["Ga", 0.5, 0.5, 0.3633], ["Ga", 0.6667, 0.8333, 0.3633], ["Ga", 0.5, 0.0, 0.3633], ["Ga", 0.6667, 0.3333, 0.3633], ["Ga", 0.8333, 0.6667, 0.3633], ["Ga", 0.8333, 0.1667, 0.3633], ["N", 0.1667, 0.6667, 0.3501], ["N", 0.3333, 1.0, 0.3501], ["N", 0.1667, 0.1667, 0.3501], ["N", 0.3333, 0.5, 0.3501], ["N", 0.5, 0.8333, 0.3501], ["N", 0.5, 0.3333, 0.3501], ["N", 0.6667, 0.6667, 0.3501], ["N", 0.8333, 1.0, 0.3501], ["N", 0.6667, 0.1667, 0.3501], ["N", 0.8333, 0.5, 0.3501], ["N", 0.0, 0.8333, 0.3501], ["N", 1.0, 0.3333, 0.3501], ["H", 0.3333, 1.0, 0.3292], ["H", 0.1667, 0.1667, 0.3292], ["H", 0.3333, 0.5, 0.3292], ["H", 0.5, 0.8333, 0.3292], ["H", 0.6667, 0.6667, 0.3292], ["H", 0.6667, 0.1667, 0.3292], ["H", 0.8333, 0.5, 0.3292], ["H", 0.0, 0.8333, 0.3292], ["H", 1.0, 0.3333, 0.3292], ["Ga", 0.0003, 0.5012, 0.0028], ["Ga", 0.1695, 0.833, 0.9969], ["Ga", 0.0062, 0.9989, 0.9947], ["Ga", 0.1683, 0.3313, 0.0033], ["Ga", 0.3296, 0.6601, 0.0025], ["Ga", 0.3445, 0.1619, 0.9985], ["Ga", 0.4942, 0.4921, 0.0001], ["Ga", 0.6667, 0.8296, 0.0074], ["Ga", 0.5032, 0.9956, 0.9979], ["Ga", 0.6697, 0.3365, 0.9985], ["Ga", 0.8419, 0.6682, 0.9975], ["Ga", 0.8339, 0.1699, 0.9961], ["N", 0.1687, 0.6675, 0.0143], ["N", 0.3367, 0.9928, 0.0125], ["N", 0.1711, 0.1628, 0.0115], ["N", 0.3341, 0.4978, 0.0159], ["N", 0.4988, 0.8283, 0.0138], ["N", 0.5026, 0.332, 0.0135], ["N", 0.6693, 0.6621, 0.0119], ["N", 0.8363, 0.0006, 0.0106], ["N", 0.6679, 0.1662, 0.0116], ["N", 0.8328, 0.5005, 0.0141], ["N", 0.0033, 0.8366, 0.0121], ["N", 0.999, 0.3308, 0.0129], ["Ga", 0.1667, 0.668, 0.0537], ["Ga", 0.333, 0.9981, 0.0524], ["Ga", 0.1677, 0.1646, 0.0523], ["Ga", 0.3338, 0.5, 0.0547], ["Ga", 0.4979, 0.8335, 0.0542], ["Ga", 0.5002, 0.3323, 0.053], ["Ga", 0.6676, 0.6634, 0.0535], ["Ga", 0.8372, 0.0033, 0.0527], ["Ga", 0.6668, 0.1671, 0.052], ["Ga", 0.8321, 0.4998, 0.0534], ["Ga", 0.0009, 0.8342, 0.052], ["Ga", 0.9991, 0.333, 0.0533], ["N", 0.0, 0.5, 0.0666], ["N", 0.1667, 0.8333, 0.0666], ["N", 0.0, 0.0, 0.0666], ["N", 0.1667, 0.3333, 0.0666], ["N", 0.3333, 0.6667, 0.0666], ["N", 0.3333, 0.1667, 0.0666], ["N", 0.5, 0.5, 0.0666], ["N", 0.6667, 0.8333, 0.0666], ["N", 0.5, 0.0, 0.0666], ["N", 0.6667, 0.3333, 0.0666], ["N", 0.8333, 0.6667, 0.0666], ["N", 0.8333, 0.1667, 0.0666], ["Ga", 0.0, 0.5, 0.1068], ["Ga", 0.1667, 0.8333, 0.1068], ["Ga", 0.0, 0.0, 0.1068], ["Ga", 0.1667, 0.3333, 0.1068], ["Ga", 0.3333, 0.6667, 0.1068], ["Ga", 0.3333, 0.1667, 0.1068], ["Ga", 0.5, 0.5, 0.1068], ["Ga", 0.6667, 0.8333, 0.1068], ["Ga", 0.5, 0.0, 0.1068], ["Ga", 0.6667, 0.3333, 0.1068], ["Ga", 0.8333, 0.6667, 0.1068], ["Ga", 0.8333, 0.1667, 0.1068], ["N", 0.1667, 0.6667, 0.12], ["N", 0.3333, 1.0, 0.12], ["N", 0.1667, 0.1667, 0.12], ["N", 0.3333, 0.5, 0.12], ["N", 0.5, 0.8333, 0.12], ["N", 0.5, 0.3333, 0.12], ["N", 0.6667, 0.6667, 0.12], ["N", 0.8333, 1.0, 0.12], ["N", 0.6667, 0.1667, 0.12], ["N", 0.8333, 0.5, 0.12], ["N", 0.0, 0.8333, 0.12], ["N", 1.0, 0.3333, 0.12], ["Ga", 0.1667, 0.6667, 0.1602], ["Ga", 0.3333, 1.0, 0.1602], ["Ga", 0.1667, 0.1667, 0.1602], ["Ga", 0.3333, 0.5, 0.1602], ["Ga", 0.5, 0.8333, 0.1602], ["Ga", 0.5, 0.3333, 0.1602], ["Ga", 0.6667, 0.6667, 0.1602], ["Ga", 0.8333, 1.0, 0.1602], ["Ga", 0.6667, 0.1667, 0.1602], ["Ga", 0.8333, 0.5, 0.1602], ["Ga", 0.0, 0.8333, 0.1602], ["Ga", 1.0, 0.3333, 0.1602], ["N", 0.0, 0.5, 0.1734], ["N", 0.1667, 0.8333, 0.1734], ["N", 0.0, 0.0, 0.1734], ["N", 0.1667, 0.3333, 0.1734], ["N", 0.3333, 0.6667, 0.1734], ["N", 0.3333, 0.1667, 0.1734], ["N", 0.5, 0.5, 0.1734], ["N", 0.6667, 0.8333, 0.1734], ["N", 0.5, 0.0, 0.1734], ["N", 0.6667, 0.3333, 0.1734], ["N", 0.8333, 0.6667, 0.1734], ["N", 0.8333, 0.1667, 0.1734], ["Ga", 0.0, 0.5, 0.2136], ["Ga", 0.1667, 0.8333, 0.2136], ["Ga", 0.0, 0.0, 0.2136], ["Ga", 0.1667, 0.3333, 0.2136], ["Ga", 0.3333, 0.6667, 0.2136], ["Ga", 0.3333, 0.1667, 0.2136], ["Ga", 0.5, 0.5, 0.2136], ["Ga", 0.6667, 0.8333, 0.2136], ["Ga", 0.5, 0.0, 0.2136], ["Ga", 0.6667, 0.3333, 0.2136], ["Ga", 0.8333, 0.6667, 0.2136], ["Ga", 0.8333, 0.1667, 0.2136], ["N", 0.1667, 0.6667, 0.2268], ["N", 0.3333, 1.0, 0.2268], ["N", 0.1667, 0.1667, 0.2268], ["N", 0.3333, 0.5, 0.2268], ["N", 0.5, 0.8333, 0.2268], ["N", 0.5, 0.3333, 0.2268], ["N", 0.6667, 0.6667, 0.2268], ["N", 0.8333, 1.0, 0.2268], ["N", 0.6667, 0.1667, 0.2268], ["N", 0.8333, 0.5, 0.2268], ["N", 0.0, 0.8333, 0.2268], ["N", 1.0, 0.3333, 0.2268], ["H", 0.3333, 1.0, 0.2477], ["H", 0.1667, 0.1667, 0.2477], ["H", 0.3333, 0.5, 0.2477], ["H", 0.5, 0.8333, 0.2477], ["H", 0.6667, 0.6667, 0.2477], ["H", 0.6667, 0.1667, 0.2477], ["H", 0.8333, 0.5, 0.2477], ["H", 0.0, 0.8333, 0.2477], ["H", 1.0, 0.3333, 0.2477], ["O", 0.8187, 0.8455, 0.9043], ["O", 0.4863, 0.3005, 0.9111], ["O", 0.2093, 0.3757, 0.9099], ["Nd", 0.5457, 0.786, 0.699], ["B", 0.5096, 0.3764, 0.8872], ["Nd", 0.6483, 0.5182, 0.9377], ["O", 0.8812, 0.21, 0.7745], ["N", 0.8052, 0.4906, 0.8416], ["Nd", 0.7053, 0.03, 0.6493], ["O", 0.7802, 0.3004, 0.6502], ["O", 0.5857, 0.4563, 0.7865], ["O", 0.3358, 0.0543, 0.7788], ["B", 0.795, 0.2594, 0.7659], ["B", 0.7954, 0.8205, 0.8162], ["N", 0.9065, 0.9593, 0.8124], ["O", 0.0732, 0.6111, 0.7608], ["N", 0.4363, 0.6083, 0.6085], ["Nd", 0.3454, 0.982, 0.6992], ["Nd", 0.2235, 0.3435, 0.864], ["N", 0.8718, 0.6648, 0.9584], ["O", 0.5324, 0.7812, 0.918], ["Nd", 0.5652, 0.1505, 0.9331], ["O", 0.1697, 0.134, 0.8434], ["N", 0.9665, 0.3853, 0.7024], ["B", 0.5282, 0.7328, 0.6254], ["O", 0.9818, 0.8367, 0.654], ["O", 0.1991, 0.3707, 0.9654], ["B", 0.333, 0.4982, 0.9623], ["B", 0.3427, 0.953, 0.6257], ["B", 0.8548, 0.3256, 0.627], ["O", 0.2201, 0.8393, 0.6152], ["O", 0.9765, 0.1719, 0.6535], ["O", 0.0367, 0.8631, 0.7623], ["Nd", 0.7466, 0.9523, 0.9359], ["N", 0.457, 0.4906, 0.9618], ["O", 0.8454, 0.1803, 0.9584], ["Nd", 0.2995, 0.0485, 0.8698], ["Nd", 0.002, 0.0168, 0.6834], ["B", 0.2972, 0.1361, 0.6421], ["N", 0.0705, 0.8235, 0.8681], ["O", 0.1488, 0.0715, 0.9004], ["O", 0.6656, 0.3492, 0.9611], ["Nd", 0.491, 0.6232, 0.7753], ["Nd", 0.8104, 0.9771, 0.7696], ["B", 0.295, 0.5703, 0.8291], ["N", 0.5654, 0.8741, 0.7723], ["O", 0.1683, 0.2749, 0.7832], ["O", 0.8879, 0.7047, 0.6143], ["O", 0.9951, 0.5295, 0.9653], ["Nd", 0.2376, 0.8109, 0.7849], ["N", 0.8668, 0.2079, 0.6145], ["N", 0.1386, 0.7867, 0.9591], ["O", 0.9698, 0.9555, 0.614], ["Nd", 0.0536, 0.6665, 0.6489], ["Nd", 0.1827, 0.5902, 0.7197], ["O", 0.1182, 0.6041, 0.9098], ["O", 0.3802, 0.9824, 0.9074], ["Nd", 0.9504, 0.976, 0.8621], ["O", 0.8657, 0.3255, 0.8985], ["O", 0.2421, 0.4741, 0.756], ["O", 0.0993, 0.4705, 0.6565], ["O", 0.2439, 0.1772, 0.6622], ["Nd", 0.0361, 0.3947, 0.9338], ["Nd", 0.8397, 0.5937, 0.7634], ["O", 0.5181, 0.4656, 0.6654], ["B", 0.9428, 0.8353, 0.6272], ["Nd", 0.5793, 0.7165, 0.8781], ["Nd", 0.2453, 0.2168, 0.9364], ["B", 0.9974, 0.2242, 0.6278], ["O", 0.1904, 0.7437, 0.6842], ["O", 0.4483, 0.3152, 0.8629], ["O", 0.3061, 0.6413, 0.8039], ["O", 0.7673, 0.9208, 0.6806], ["O", 0.472, 0.9938, 0.6152], ["O", 0.5244, 0.9659, 0.9613], ["Nd", 0.1495, 0.0675, 0.7985], ["Nd", 0.5081, 0.4514, 0.7103], ["O", 0.3323, 0.1912, 0.616], ["Nd", 0.0653, 0.4326, 0.7906], ["O", 0.3252, 0.0229, 0.6478], ["O", 0.9366, 0.1818, 0.8748], ["O", 0.7228, 0.0805, 0.9023], ["O", 0.8131, 0.3797, 0.7783], ["B", 0.0229, 0.4101, 0.6779], ["O", 0.3208, 0.617, 0.9645], ["O", 0.5944, 0.6702, 0.7334], ["O", 0.3557, 0.3408, 0.7503], ["O", 0.9552, 0.9855, 0.7336], ["O", 0.7231, 0.4711, 0.7265], ["O", 0.1268, 0.2983, 0.6149], ["O", 0.5952, 0.5205, 0.8891], ["O", 0.4916, 0.7491, 0.6508], ["B", 0.9067, 0.5946, 0.8282], ["O", 0.3493, 0.5492, 0.6963], ["O", 0.2326, 0.9182, 0.8284], ["N", 0.4145, 0.569, 0.8421], ["O", 0.7264, 0.7292, 0.7945], ["O", 0.694, 0.1919, 0.7463], ["B", 0.4815, 0.8661, 0.7522], ["O", 0.1304, 0.9479, 0.7162], ["Nd", 0.0071, 0.5122, 0.8687], ["B", 0.8406, 0.1927, 0.8907], ["B", 0.2525, 0.3557, 0.762], ["Nd", 0.7112, 0.2761, 0.7011], ["O", 0.5748, 0.0323, 0.6857], ["B", 0.0439, 0.9308, 0.7378], ["Nd", 0.3268, 0.4538, 0.6523], ["O", 0.6511, 0.8437, 0.6142], ["O", 0.4796, 0.2144, 0.7149], ["Nd", 0.6056, 0.5081, 0.8309], ["O", 0.7456, 0.7669, 0.8429], ["O", 0.3706, 0.1449, 0.9621], ["O", 0.9269, 0.4584, 0.6143], ["B", 0.0031, 0.6608, 0.9604], ["B", 0.1068, 0.8118, 0.8404], ["N", 0.3824, 0.8322, 0.7329], ["Nd", 0.3248, 0.7797, 0.9296], ["Nd", 0.0252, 0.8521, 0.9204], ["O", 0.0119, 0.0144, 0.9566], ["N", 0.1496, 0.4782, 0.8388], ["Nd", 0.5168, 0.2472, 0.7621], ["N", 0.0314, 0.699, 0.8193]]}, "definitions": "The barrier for holes is the channel's valence edge less the insulator's, and that for electrons is the insulator's conduction edge less the channel's. By our own rule, the glass's valence edge passes over one filled level for every 20 anions, which in oxides usually puts it 0.2 to 0.7 eV under the highest, and with nitrogen can put it further. Its conduction edge passes over up to as many empty levels that are spread over fewer than ten atoms.", "run_times": ["r²SCAN and HSE06 on the channel's crystal in our DFT code (4 atoms): 11 s on 16 vCPUs (Intel Xeon).", "melt, quench and vibrations of the glass with PET-MAD, 6 runs (106 atoms): 1,444 to 1,921 s each on 4 vCPUs (AMD EPYC).", "r²SCAN relaxation of the glass in our DFT code, 6 runs (106 atoms): 229 to 517 s each on 16 vCPUs (AMD EPYC, Intel Xeon).", "levels of the glass in our DFT code, once with HSE06 and twice with dielectric-dependent PBE0, 6 runs (106 atoms): 232 to 875 s each on 16 vCPUs (AMD EPYC, Intel Xeon).", "melt and quench of the insulator on the channel with PET-MAD, 10 runs (290 atoms): 1,197 to 2,632 s each on 16 vCPUs (AMD EPYC).", "r²SCAN relaxation of the stack in our DFT code, 10 runs (380 atoms): 529 to 1,975 s each on 16 vCPUs (AMD EPYC, Intel Xeon)."]}